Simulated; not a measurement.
{"formula": "BiCuPdTe3", "space_group": "P2_12_12_1", "property": "orbital make-up of the electronic states", "method": {"name": "r²SCAN+rVV10, with Löwdin's projections of the states", "program": "our DFT code", "known_error": "In our tests on 61 crystals, our DFT code and VASP agreed within 0.05 eV on a centre and 1 point on a share nine times in ten, but another choice of orbitals often changes a share by 10 to 60% of itself, and typically moves a centre by 0.1 eV, or by 0.3 for an early metal's d and 0.7 for a metal's p."}, "notes": ["Our DFT code projects the states on free atoms' orbitals, made orthogonal by Löwdin's method, and our own script averages over energy, so counts and shares are approximate.", "A shell's centre is the mean energy of the middle 80% of its filled states, over all its element's atoms, and its marks are the means around their 10% and 90% points. Its count includes its share of the bonds, so a formally empty shell has one too.", "Energies are from the valence-band top, and states are counted down to −12 eV, or −17 for Bi 6s, Bi 6p, Te 5s and Te 5p. A shell may have gaps between its marks, so its centre is a mean and needn't be a level. Weight in a distant band can pull a mark far out, and the centre too.", "The shares of the highest filled and the lowest empty state are means over any states that are degenerate with them. Those within 0.3 eV can differ, since a flatter band nearby can outweigh that state.", "The rest of the states lies in shells that aren't named, such as most elements' outer s, or in no orbital, as between the atoms. Most metals' empty p shells aren't projected on, so their neighbours' counts and shares take in part of that weight.", "These states are calculated without spin–orbit coupling, which would split Bi 6p and Te 5p, and could mix or swap the make-up of the band edges.", "The remaining notes are on the crystal's structure and ground state.", "The ground state's band edges weren't searched for again with spin–orbit coupling, so its gap with that may be too wide. The ground state's two gaps alone don't show whether spin–orbit coupling has inverted the bands.", "r²SCAN+rVV10 puts Cu's and Ag's filled d levels too high, so such a compound's gap is typically 0.6 to 1.1 eV too narrow, and can close.", "With spin–orbit coupling a gap in r²SCAN+rVV10 is usually too narrow, unless the bands are inverted, so it needn't be nearer the real one than the gap without."], "values": {"filled_shells": {"Bi 6s": {"electrons_per_atom": 1.9, "centre_eV": -10.91, "lower_mark_eV": -12.9, "upper_mark_eV": -6.0}, "Bi 6p": {"electrons_per_atom": 2.7, "centre_eV": -3.19, "lower_mark_eV": null, "upper_mark_eV": -0.9}, "Cu 3d": {"electrons_per_atom": 9.8, "centre_eV": -2.45, "lower_mark_eV": -3.6, "upper_mark_eV": -1.1}, "Pd 4d": {"electrons_per_atom": 9.3, "centre_eV": -3.09, "lower_mark_eV": -4.8, "upper_mark_eV": -1.7}, "Te 5s": {"electrons_per_atom": 1.8, "centre_eV": -11.34, "lower_mark_eV": -12.7, "upper_mark_eV": -7.2}, "Te 5p": {"electrons_per_atom": 4.3, "centre_eV": -2.95, "lower_mark_eV": -5.2, "upper_mark_eV": -0.6}}, "shares_within_0.3_eV_of_the_valence_band_top_percent": {"Te 5p": 63, "Cu 3d": 18, "Bi 6p": 7, "Pd 4d": 6, "Te 5s": 1, "Bi 6s": 1, "the rest": 5}, "shares_within_0.3_eV_of_the_conduction_band_bottom_percent": {"Te 5p": 40, "Bi 6p": 31, "Pd 4d": 12, "Te 5s": 6, "Cu 3d": 4, "the rest": 7}, "shares_of_the_highest_filled_state_percent": {"Te 5p": 67, "Cu 3d": 17, "Pd 4d": 5, "Bi 6p": 3, "Bi 6s": 2, "Te 5s": 1, "the rest": 5}, "shares_of_the_lowest_empty_state_percent": {"Te 5p": 36, "Bi 6p": 33, "Pd 4d": 15, "Te 5s": 6, "Cu 3d": 3, "the rest": 6}}, "structure": {"cell": {"a": 5.265, "b": 8.481, "c": 14.437}, "sites": [["Bi", "4a", 0.1273, 0.1084, 0.141], ["Cu", "4a", 0.0365, 0.0989, 0.4429], ["Pd", "4a", 0.0011, 0.6425, 0.752], ["Te", "4a", 0.2286, 0.1541, 0.9114], ["Te", "4a", 0.2373, 0.64, 0.9144], ["Te", "4a", 0.2442, 0.6066, 0.2005]], "relaxed_in": "r²SCAN+rVV10", "starting_structure": "a calculated one from the Open Quantum Materials Database"}, "ground_state": {"method": "r²SCAN+rVV10", "program": "our DFT code", "energy_above_hull_meV_per_atom": 41, "magnetic_order": "none"}, "notes_on_the_results": {"notes": ["Part of Bi 6p lies far down, among the s bands, which pull its lower mark down to −7.7 eV, so that isn't given as a value."]}, "run_times": {"this_property": ["Our DFT code, r²SCAN+rVV10 single point with density of states (24 atoms, 72 k-points, 308-point k-mesh for the density of states): 3.9 min on 16 vCPUs (AMD EPYC)."]}}